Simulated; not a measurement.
{"formula": "BaPuO3", "space_group": "Pm-3m", "property": "phonon spectrum", "method": {"name": "harmonic phonons by finite displacements in r²SCAN", "program": "The DFT code for the forces and phonopy 4.13 for the interpolation, with our own scripts for the force constants and sums", "known_error": "Our tests against measurement had no spectrum whose electrons changed their state."}, "notes": ["The vibrations are calculated without spin–orbit coupling, which can shift them with such heavy atoms.", "We haven't tested the vibrations of any compound of Np, Pu, Am or Cm against measurement.", "The remaining notes are on the crystal's structure and ground state.", "A real form can lie above another if it is made at high pressure or temperature. DFT can also misrank two forms, as r²SCAN puts rutile above anatase, and hcp Co above bcc.", "A partly filled 5f shell has several states in r²SCAN, and a calculation can end in one that is up to 0.1 eV per atom above the lowest, with another gap and another ranking of the magnetic orders.", "r²SCAN puts the filled 5f levels of plutonium too high and the empty ones too low, so the real gap may be much wider than r²SCAN's, as it was by 1.5 to 2 eV in our tests of three dioxides.", "With spin–orbit coupling a gap in r²SCAN is usually too narrow, so it needn't be nearer the real one than the gap without.", "r²SCAN can choose the wrong magnetic order, or give one to a crystal that really has none."], "caution": "Some of these results are doubtful; see the notes after them.", "structure": {"cell": {"a": 4.393}, "sites": [["Ba", "1a", 0, 0, 0], ["Pu", "1b", 0.5, 0.5, 0.5], ["O", "3c", 0, 0.5, 0.5]], "relaxed_in": "r²SCAN", "starting_structure": "a calculated one from the Materials Project"}, "values": {"has_imaginary_modes": null, "highest_frequency_cm-1": null, "mean_frequency_cm-1": null, "zero_point_energy_meV_per_atom": null, "vibrational_entropy_J_per_K_mol_atoms": null, "isochoric_heat_capacity_J_per_K_mol_atoms": null}, "ground_state": {"method": "r²SCAN", "program": "dft", "energy_above_hull_meV_per_atom": 46, "magnetic_order": "antiferromagnetic"}, "notes_on_the_results": {"notes": ["The spectrum isn't settled, since shifts of the atoms by about 0.003 Å changed the energy or the moments by more than harmonic forces allow.", "So the following numbers, which the forces give all the same, don't count as values. They may be far off, and show neither that the crystal is stable nor that it would distort. They were found by frozen waves at 6 distinct wavevectors, interpolated by phonopy from a superlattice that is at least 15 Å across. The lowest mode is 738i cm⁻¹ at M.", "At Γ the optical modes are at 42 (×3), 168 (×3), 204 (×3) and 478 (×3) cm⁻¹. That is without the field of a longitudinal wave, with which the highest is 646 cm⁻¹. The whole spectrum's top is 738 cm⁻¹.", "On the zone's boundary, where a wave doubles the cell, the lowest mode at each point is 738i cm⁻¹ at M, 718i cm⁻¹ at X and 668i cm⁻¹ at R.", "With every imaginary mode, which is 30.1% of all, taken as a real one of the same size, the sums over the zone give a mean frequency of 284 cm⁻¹, a zero-point energy of 52.9 meV per atom, and at 298 K an entropy of 28.9 and a heat capacity of 20.4 J/(K·mol of atoms). The lowest gap in the spectrum runs from 302 to 430 cm⁻¹.", "The remaining notes are on the crystal's structure and ground state.", "The crystal lies 46 meV per atom above another structure of this formula, a measured one (COD 2107061) in space group Pnma.", "The ground state's moments on plutonium are the spins alone, without the orbital moments that spin–orbit coupling brings. The real moments on plutonium, and their order, may be quite different, or they may vanish."]}, "run_times": {"this_property": ["r²SCAN single point (10 atoms, 128 k-points, spin-polarised): 13 s on 4 vCPUs (AMD EPYC).", "r²SCAN single point, 15 runs (spin-polarised): from 24 s (10 atoms, 128 k-points) to 24 min (40 atoms, 32 k-points) on 16 vCPUs (AMD EPYC), summing to 2.2 h.", "PBEsol+U single point, 5 runs (10 atoms, spin-polarised): from 3 s (4×4×4 k-mesh) to 12 s (6×6×6 k-mesh) on 4 vCPUs (AMD EPYC), summing to 29 s.", "PBEsol+U search for the lowest filling of the orbitals, 2 runs (10 atoms, 16 k-points, spin-polarised, light settings): 4 s each on 4 vCPUs (AMD EPYC).", "PBEsol+U relaxation (10 atoms, 4×4×4 k-mesh, spin-polarised, 4 steps): 11 s on 4 vCPUs (AMD EPYC).", "PBEsol+U single point with band energies, 3 runs (10 atoms, 6×6×6 k-mesh, spin-polarised): from 9 s (bands at 13 k-points) to 11 s (bands at 32 k-points) on 4 vCPUs (AMD EPYC), summing to 29 s.", "PBEsol+U DFPT permittivity and Born charges with their ground state (10 atoms, 5×5×5 k-mesh, 6×6×6 k-mesh for the field's response in a reduced basis, 10×10×10 k-mesh for the sum of the electric susceptibility, spin-polarised): 55 s on 16 vCPUs (AMD EPYC).", "phonopy, phonon spectrum and thermal properties from given force constants (5 atoms): 2 s on 4 vCPUs (AMD EPYC).", "Together these used 35 vCPU-hours."]}}